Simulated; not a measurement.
{"formula": "HfTi2Nb", "space_group": "P4/mmm", "property": "magnetic moments under pressure", "method": {"name": "r²SCAN, from cells of slightly less and more volume with the shape and atoms relaxed, at 0 K", "program": "dft", "known_error": "In our tests of r²SCAN on three strongly magnetic metals, the net moment's fall with pressure was within 12% of the measured one in two of them, but three times too small in YFe₂, and in 29 crystals whose d ln m/d ln V was 1 or more, another meta-GGA found no magnetic order in half, and typically differed by a factor of two in the rest."}, "notes": ["The values leave out spin–orbit coupling.", "The remaining notes are on the crystal's structure and ground state.", "r²SCAN can give a metal moments that are too large, or that the real one lacks, and can choose the wrong order."], "structure": {"cell": {"a": 3.367, "c": 6.71}, "sites": [["Hf", "1a", 0, 0, 0], ["Ti", "2h", 0.5, 0.5, 0.2758], ["Nb", "1b", 0, 0, 0.5]], "relaxed_in": "r²SCAN", "starting_structure": "a calculated one from the Alexandria database"}, "values": {"log_moment_slope_with_log_volume": 1.4, "hydrostatic_bulk_modulus_GPa": 115}, "ground_state": {"method": "r²SCAN", "program": "dft", "energy_above_hull_meV_per_atom": 49, "magnetic_order": "antiferromagnetic"}, "notes_on_the_results": {"notes": ["With 2% less and more volume (steps of 0.02 in ln V), and the shape and atoms relaxed, in the same magnetic order, the pressure changes by +2.37 and −2.23 GPa, which is a bulk modulus of 115 GPa. Each 1% of volume changes a by 0.32% and c by 0.35%.", "The integral of the spin density's size, which is 0.89 μB per atom, changes by −2.89% when squeezed and by +2.70% when stretched, so d ln m/d ln V is 1.40."]}, "run_times": {"this_property": ["r²SCAN relaxation in a fixed cell, 5 runs (8 atoms, 576 k-points, spin-polarised): from 16 s (1 step) to 38 s (3 steps) on 16 vCPUs (Intel Xeon), summing to 2.3 min."]}}